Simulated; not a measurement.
{"step": "CH2CH* + O* → C2H2* + OH*", "face": "Rh(100)", "about": "Part of a network of reactions for the thermal atomic layer deposition of Rh on itself. The slab was cut from the crystal at rev-vdW-DF2's lattice (a = 3.811 Å), and is 7.6 Å thick, with its lowest 60% of atoms held. In rev-vdW-DF2 its surface energy is 14% above that of the lowest face that was tried, (111). In rev-vdW-DF2's tests of this slab with Cl, CO and an adatom, a finer k-mesh than the energies' moved an energy of adsorption by up to 0.01 eV (0.6%), a wider cell (where the site was the same) by 0.007 eV (0.4%), and more held layers by 0.02 eV (1.1%), where the percentages are of those energies' mean size.", "method": "Plane-wave PAW DFT in our DFT code. rev-vdW-DF2 made the structures and vibrations, from starts that learned potentials proposed, and r²SCAN+rVV10, optB88-vdW and RPBE are single points on those structures. optB88-vdW is close kin to rev-vdW-DF2, so their agreement shows little, and RPBE has no dispersion, so it binds large fragments too weakly. A star marks what is adsorbed. Each fragment is alone in its cell on a clean face, where a film that grows is crowded and rough. Energies are electronic, with no zero-point energy unless they say so. The slab is Rh80, with its lowest 48 atoms held, in a cell of 1.16 nm² by 22.5 Å, with a dipole correction. Its k-mesh is 2×2 shifted for structures and 3×3 for energies, which are extrapolated from a Gaussian smearing of 0.2 eV. Each energy had a search for lower electronic states. rev-vdW-DF2's also tested for a magnet, and the other methods have spin only where it found one. Wavenumbers are with the slab held still, so by the reduced mass the stretch of a bond to one of its atoms is too low, by up to about half where that atom is much the lighter. Reactants and products are each at their lowest found, and apart, from runs that aren't among those timed here. Atoms count as bonded within 1.22 times the sum of their covalent radii plus 0.1 Å, and hollows of different stacking aren't told apart.", "search": "The learned potential PET-MAD began 36 scans and 80 guesses with the bonds half made, and refined the lowest, which it also tried at 24 other places. Another learned potential climbed from 32 copies of the lowest tops. DFT tried 3 of the lowest paths, and a lower one may exist. Moves between sites and conformers are taken to be faster than the step. One calculator jumped between all these structures, which is the likely cause of any warning on its trajectory's energy.", "known_errors": ["Against 15 barriers of small molecules on Ru, Rh, Ir and NiAl, derived from measurements (three are those of functionals that match molecular beams, one of them RPBE), the mean absolute error was 0.41 eV (46% of the mean size) in rev-vdW-DF2, 0.50 (55%) in r²SCAN+rVV10, 0.35 (39%) in optB88-vdW and 0.16 (18%) in RPBE. On average rev-vdW-DF2 put the 7 from the gas 0.56 eV (77%) too low, the 5 splittings on the surface 0.29 eV (31%) too low and the 3 recombinations 0.28 eV (22%) too high. In rev-vdW-DF2, 29 differences between them of over 0.2 eV (0.87 on average) were 58% off, and 86% had the right sign. So rev-vdW-DF2 missed our pass mark (0.2 eV and 25%, with differences under 50% off and 85% right in sign). RPBE met it. Trends between faces are barely tested. No measured case had a halogen, a precursor or a large ligand, or was on Mo or a silicide.", "A random 162 steps were searched again on PET-MAD alone, about three times as hard and from another seed. In rev-vdW-DF2 its top was over 0.1 eV lower (about 14% of a typical barrier) in 24, and that much higher in 11. Only 10 of the lower ones were converged saddles that lead to the products, and those were at most 0.5 eV lower.", "As a test of the program alone, VASP made r²SCAN+rVV10 single points on the same structures for 1099 steps of smaller fragments without spin. Its barriers differed from our DFT code's by a mean 0.004 eV (0.6% of their mean size), and by at most 0.03."], "outcome": "The top is a saddle that was converged on DFT's forces, with a negative curvature along its mode. DFT relaxations from its two sides gave the structures before and after it. Those could stop at 0.05 eV/Å, so either may be a shelf and no true minimum.", "top_above_the_reactants_eV": {"r²SCAN+rVV10": 1.24, "optB88-vdW": 1.2, "RPBE": 1.17}, "reaction_energy_eV": {"rev-vdW-DF2": -0.63, "r²SCAN+rVV10": -0.64, "optB88-vdW": -0.66, "RPBE": -0.73, "range": "0.10 eV, 15% of their mean size (0.03 eV without RPBE)", "signs": "agree"}, "rates": {"about": "By transition-state theory, at kT/h over the highest in free energy of the top and the two sides, with no tunnelling, diffusion or count of equivalent paths. Where two fragments meet, a constant is per site, and is to be multiplied by both coverages. The adsorbate's atoms vibrate harmonically on a rigid slab, with imaginary modes and those under 50 cm⁻¹ raised to that, which understates the entropy of what is loosely bound.", "°C": [200, 300, 400], "forward": {"rev-vdW-DF2_zero_point_change_to_the_top_eV": -0.08, "rev-vdW-DF2_prefactor_over_the_top_at_300_°C_per_s": "6.5e+12", "log10_rate_constant_per_s": {"rev-vdW-DF2": [1.0, 3.1, 4.6], "r²SCAN+rVV10": [0.4, 2.6, 4.2], "optB88-vdW": [0.9, 3.0, 4.5], "RPBE": [1.2, 3.3, 4.7], "range": [0.8, 0.7, 0.5], "range_without_RPBE": [0.6, 0.5, 0.4]}}, "backward": {"rev-vdW-DF2_zero_point_change_to_the_top_eV": -0.15, "rev-vdW-DF2_prefactor_over_the_top_at_300_°C_per_s": "6.2e+12", "log10_rate_constant_per_s": {"rev-vdW-DF2": [-5.0, -1.8, 0.4], "r²SCAN+rVV10": [-5.6, -2.4, -0.1], "optB88-vdW": [-5.3, -2.2, 0.1], "RPBE": [-5.8, -2.5, -0.2], "range": [0.8, 0.7, 0.6], "range_without_RPBE": [0.6, 0.6, 0.5]}}}, "in_rev-vdW-DF2": {"apart": {"CH2CH*": "C to 2 Rh (×2); H to 1 Rh", "O*": "O to 4 Rh", "C2H2*": "C to 2 Rh (×2)", "OH*": "O to 2 Rh"}, "along_the_path": {"before": {"eV_against_the_top_on_the_structures_mesh": -0.96, "parting_C3–H5_Å": 1.1, "forming_H5–O6_Å": 2.75, "bonded": "C to 2 Rh; C to 1 Rh; O to 4 Rh"}, "top": {"eV_against_the_top_on_the_structures_mesh": 0.0, "parting_C3–H5_Å": 1.36, "forming_H5–O6_Å": 1.31, "bonded": "C to 2 Rh (×2); H to 1 Rh; O to 2 Rh"}, "after": {"eV_against_the_top_on_the_structures_mesh": -1.54, "parting_C3–H5_Å": 4.75, "forming_H5–O6_Å": 0.98, "bonded": "C to 2 Rh (×2); O to 2 Rh"}}, "at_the_top": {"bonds_to_the_slab_Å": {"C1–Rh(s)": [2.0, 2.13], "C3–Rh(s)": [2.17, 2.2], "H5–Rh(s)": [2.0], "O6–Rh(s)": [2.03, 2.16]}, "own_bonds_Å": {"C1–H2": 1.1, "C1–C3": 1.42, "C3–H4": 1.1, "C3–H5": 1.36}, "bader_charge_e": -0.94, "bader_charges_e": {"C1": -0.23, "H2": 0.07, "C3": -0.34, "H4": 0.06, "H5": 0.36, "O6": -0.86}, "work_function_eV": {"clean": 5.37, "with_it": 5.11}, "d_band_centre_of_the_bonded_atoms_when_clean_eV": -1.69, "largest_move_of_a_slab_atom_Å": 0.14, "wavenumbers_cm-1": "1476i 150 234 282 294 355 418 447 537 700 794 940 1024 1104 1138 1293 2951 2983", "structure_Å": "C1 0.00 0.00 1.60; H2 0.66 0.22 2.45; C3 -1.00 -1.00 1.73; H4 -0.95 -1.71 2.57; H5 -2.21 -0.40 1.80; O6 -3.32 0.08 1.28; Rh(s) 0.42 -1.46 0.11; Rh(s) 0.32 1.28 0.09; Rh(s) -2.36 -1.45 0.10; Rh(s) -2.38 1.37 0.01"}}, "run_times": ["a search for a fragment's poses with the learned potential PET-MAD (85 atoms): 205 s on 16 vCPUs (AMD EPYC).", "a search for a step's saddles with the learned potential PET-MAD (86 atoms): 2,637 s on 16 vCPUs (AMD EPYC).", "rev-vdW-DF2 search for a saddle and its ends in our DFT code, with the learned potential PET-MAD choosing the steps, 2 runs (86 atoms): 2,324 to 8,655 s each on 16 vCPUs (Intel Xeon).", "rev-vdW-DF2 relaxation of a slab in our DFT code (80 atoms): 67 s on 16 vCPUs (Intel Xeon).", "rev-vdW-DF2 single point on a slab in our DFT code, with a search for lower electronic states, 3 runs (80 to 86 atoms): 26 to 531 s each on 16 vCPUs (AMD EPYC).", "r²SCAN+rVV10 single point on a slab in our DFT code, with a search for lower electronic states, 2 runs (80 to 86 atoms): 309 to 344 s each on 16 vCPUs (Intel Xeon).", "optB88-vdW single point on a slab in our DFT code, with a search for lower electronic states, 2 runs (80 to 86 atoms): 77 to 98 s each on 16 vCPUs (Intel Xeon).", "RPBE single point on a slab in our DFT code, with a search for lower electronic states, 2 runs (80 to 86 atoms): 41 to 62 s each on 16 vCPUs (AMD EPYC, Intel Xeon).", "searches for saddles and their ends with a learned potential, and not DFT (86 atoms): 15 s on one shared H100.", "rev-vdW-DF2 force constants of an adsorbate by finite differences in our DFT code (86 atoms): 1,374 s on 16 vCPUs (Intel Xeon)."]}